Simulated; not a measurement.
{"formula": "BiTeBr", "space_group": "P6_3mc", "property": "spin–orbit splittings at the band edges", "method": {"name": "r²SCAN with spin–orbit coupling", "program": "dft", "known_error": "In our tests on 11 semiconductors with no atom heavier than tellurium, r²SCAN's split-off energies were typically 5% under the measured ones (in Carrier and Wei, arXiv:cond-mat/0403409), while its gaps are usually too narrow, and its spin splittings have had only one test against measurement (Sakano et al., arXiv:1205.3005)."}, "notes": ["The bands, and so the gap, were made self-consistent with spin–orbit coupling, with no atom moved.", "Coordinates of k are in the reciprocal axes of the conventional cell.", "The remaining notes are on the crystal's structure and ground state.", "The ground state's two gaps alone don't show whether spin–orbit coupling has inverted the bands.", "Without spin–orbit coupling, the gap in r²SCAN+rVV10 of a compound of Pb, Bi or Po can be far wider than the real one, as it is in PbTe and Bi₂Te₃.", "With spin–orbit coupling a gap in r²SCAN+rVV10 is usually too narrow, unless the bands are inverted, so it needn't be nearer the real one than the gap without."], "caution": "Some of these results are doubtful; see the notes after them.", "values": {"r²SCAN_gap_without_the_coupling_eV": 1.45, "r²SCAN_gap_with_the_coupling_eV": 0.49, "valence_top_at": "near k = (0.02, 0.02, 0)", "conduction_bottom_at": "near k = (0.02, 0, 0)", "valence_spin_splitting_meV": 180, "conduction_spin_splitting_meV": 150, "conduction_spin_splitting_coefficient_α_eV_Å": 2.3}, "measured": ["Measured on BiTeBr (P3m1): band gap 0.54 eV.", "Measured on BiTeBr (P3m1): optical gap 0.55 eV (light polarised E parallel to c)."], "structure": {"cell": {"a": 4.281, "c": 13.273}, "sites": [["Bi", "2b", "1/3", "2/3", 0], ["Te", "2b", "1/3", "2/3", 0.3691], ["Br", "2a", 0, 0, 0.141]], "relaxed_in": "r²SCAN+rVV10", "starting_structure": "a calculated one from the Alexandria database"}, "ground_state": {"method": "r²SCAN+rVV10", "program": "dft", "energy_above_hull_meV_per_atom": 0, "magnetic_order": "none"}, "notes_on_the_results": {"notes": ["In so narrow a gap the coupling may have inverted the bands, which this calculation doesn't check.", "Without the coupling, neither edge is a threefold level that lies clear of the other bands, so no split-off energy is given.", "Spins at the valence edge: the band's two branches lie 177 meV apart. The edge lies 0.069 Å⁻¹ from Γ, where time reversal makes them meet, and 107 meV higher than the band there. The mean of the two branches is higher at the edge too, and without the coupling the edge already lies 0.08 Å⁻¹ from Γ. So it has been moved by something besides the splitting, and no linear coefficient describes it. Close to Γ the band's branches part by 2αk, with α of 2.08 eV Å across [0 0 1] and next to nothing along it, which doesn't count as the edge's.", "Spins at the conduction edge: the band's two branches lie 146 meV apart. The edge lies 0.035 Å⁻¹ from Γ, where time reversal makes them meet, and 47 meV lower than the band there. Near Γ they part by 2αk, with a linear coefficient α of 2.26 eV Å across [0 0 1] and next to nothing along it. The spins circle round the point at right angles to k, in Rashba's pattern. Their component along any one axis makes up at most 50% of their squared length, with each direction of k weighted by its splitting squared. Rashba's pattern makes up 100% of the spins' squared length, with the same weights."]}, "run_times": {"this_property": ["r²SCAN single point, 2 runs (6 atoms): 9 s (54 k-points) and 10 s (243 k-points) on 4 vCPUs (Intel Xeon).", "r²SCAN single point with band energies, 4 runs (6 atoms, 54 k-points): from 7 s (bands at 3 k-points) to 15 s (bands at 48 k-points) on 4 vCPUs (Intel Xeon), summing to 46 s.", "r²SCAN+SOC single point with band energies (6 atoms, 54 k-points, with a search for the band edges over many further k-points): 16 s on 16 vCPUs (Intel Xeon).", "Together these used 8.6 vCPU-minutes."]}}